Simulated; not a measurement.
{"formula": "LaNi12B6", "space_group": "Cmc2_1", "property": "sound speeds, the Debye temperature, and rough estimates of the thermal conductivity", "method": {"name": "Christoffel's equation for sound, starting from the crystal as relaxed in r²SCAN", "program": "dft", "run_in": "r²SCAN", "by_quantity": ["Debye temperature, longitudinal speed of sound, transverse speed of sound: r²SCAN, from the elastic constants"], "in_general": "The elastic constants, from strained cells in the ground state's own method, give the speeds and the Debye temperature. Cahill's model gives the conductivity of a glass, and Slack's formula a rough one for the crystal, with no scattering calculated and the anharmonicity guessed from Poisson's ratio. In our test on 51 measured crystals, with r²SCAN's elastic constants, Slack's was typically off by a factor of 2.6, either way. The ground state's own program gives the stresses. Our own scripts fit the elastic constants to them, and apply the published formulas."}, "values": {"longitudinal_sound_speed_of_a_polycrystal_in_km/s": 6.59, "shear_sound_speed_of_a_polycrystal_in_km/s": 3.6, "Debye_mean_of_the_sound_speeds_in_km/s": 4.01, "highest_sound_speed_in_any_direction_in_km/s": 6.76, "lowest_sound_speed_in_any_direction_in_km/s": 3.25, "acoustic_impedance_of_a_polycrystal_in_MRayl": 51.5, "Debye_temperature_from_the_elastic_constants_in_K": 552, "least_lattice_thermal_conductivity_at_300_K_by_Cahill's_model_in_W/(m_K)": 1.32, "lattice_thermal_conductivity_at_300_K_by_Slack's_formula_in_W/(m_K)": null}, "structure": {"cell": {"a": 9.541, "b": 7.353, "c": 11.003}, "sites": [["La", "4a", 0, 0.1675, -0.0008], ["Ni", "4a", 0, 0.2251, 0.3989], ["Ni", "4a", 0, 0.4289, 0.5843], ["Ni", "8b", 0.1338, 0.0131, 0.2427], ["Ni", "8b", 0.1334, 0.3286, 0.7634], ["Ni", "8b", 0.1329, 0.3421, 0.2251], ["Ni", "8b", 0.1815, 0.1889, 0.5621], ["Ni", "8b", 0.1896, 0.4658, 0.4321], ["B", "4a", 0, 0.1642, 0.6682], ["B", "4a", 0, 0.4862, 0.3364], ["B", "8b", 0.2053, 0.1906, 0.3777], ["B", "8b", 0.2127, 0.4646, 0.6127]], "relaxed_in": "r²SCAN", "starting_structure": "a measured one from the Crystallography Open Database"}, "notes_on_the_results": {"notes": ["Sound, from the elastic constants by the DFT code's r²SCAN: in a polycrystal 6.59 km/s lengthwise and 3.60 in shear, from a bulk modulus of 204 GPa, a shear modulus of 101 GPa and a density of 7.81 g/cm³. Its acoustic impedance is 51.5 MRayl.", "The three waves' speeds in km/s are 6.76, 3.70 and 3.25 along a; 6.75, 3.70 and 3.25 along b; 6.47, 3.70 and 3.70 along c. Over all directions they range from 3.25 to 6.76.", "Debye temperature: 552 K, from a mean speed of 4.01 km/s, which is over the single crystal's directions and weights the slowest waves most.", "Cahill's model gives 1.32 W/(m K) at 300 K for the conductivity that its lattice would have as a glass, which is roughly the least that it could have.", "In r²SCAN it is a metal, whose electrons carry and scatter heat, so Slack's estimate is left out."]}, "run_times": {"this_calculation": ["r²SCAN relaxation in a fixed cell for the elastic constants, 6 runs (38 atoms, 600 k-points, 6 steps): 30 to 38 min each on 16 vCPUs (AMD EPYC), summing to 3.5 h."]}}